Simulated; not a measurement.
{"formula": "RbBS2", "space_group": "R-3c", "property": "infrared spectrum", "method": {"name": "r²SCAN+rVV10, from the harmonic vibrations at Γ and the Born charges, with the response to a field in r²SCAN", "program": "dft", "known_error": "In our tests of r²SCAN on 200 measured infrared and Raman lines of 41 crystals, half of the frequencies were within 1.6% and nine in ten within 7%, soft ones worst, but no intensity was compared with a measurement."}, "notes": ["By symmetry, the optical modes are 4A1g + 12Eg, seen in Raman spectra alone; 7A2u + 11Eu, seen in infrared spectra alone; and 4A1u + 8A2g, seen in neither.", "Only a few kinds of bond are examined in naming a mode's motion, so it may also stretch others.", "The lines are at their harmonic, transverse frequencies. Stability away from Γ wasn't calculated. Intensities are areas, averaged over directions and for a mole of the formula as it's written. A relative one has the largest as 100, and is null where symmetry forbids the line. Brackets give the direction of the field that is absorbed. Only the main shares of the kinetic energy are given.", "The remaining notes are on the crystal's structure and ground state.", "The gap in r²SCAN+rVV10 is typically 20 to 30% too narrow, by our tests."], "caution": "Some of these results are doubtful; see the notes after them.", "structure": {"cell": {"a": 15.908, "c": 8.702}, "sites": [["Rb", "18e", 0.4472, 0, 0.25], ["B", "18e", 0.1132, 0, 0.25], ["S", "18e", 0.2246, 0, 0.25], ["S", "18e", 0.8828, 0, 0.25]], "relaxed_in": "r²SCAN+rVV10", "starting_structure": "a measured one from the Crystallography Open Database"}, "values": {"infrared_active_lines": 18, "strongest_line_cm-1": 880, "its_intensity_km_per_mol": 1074, "total_intensity_km_per_mol": 1368, "highest_polar_longitudinal_frequency_cm-1": 927, "lines": [{"frequency_cm-1": 21, "symmetry": "A2g", "relative_intensity": null, "raman_active": false, "kinetic_energy": "S 55%, Rb 35%", "motion": "shifts B₃S₆ groups"}, {"frequency_cm-1": 31, "symmetry": "A2u (∥ c)", "relative_intensity": 0, "raman_active": false, "kinetic_energy": "Rb 56%, S 40%"}, {"frequency_cm-1": 43, "symmetry": "Eg", "relative_intensity": null, "raman_active": true, "kinetic_energy": "Rb 49%, S 45%"}, {"frequency_cm-1": 52, "symmetry": "A2g", "relative_intensity": null, "raman_active": false, "kinetic_energy": "Rb 68%, S 30%"}, {"frequency_cm-1": 55, "symmetry": "Eg", "relative_intensity": null, "raman_active": true, "kinetic_energy": "S 60%, Rb 39%"}, {"frequency_cm-1": 56, "symmetry": "Eu (⊥ c)", "relative_intensity": 0, "raman_active": false, "kinetic_energy": "S 93%", "motion": "bends B₃S₆ groups"}, {"frequency_cm-1": 60, "symmetry": "Eu (⊥ c)", "relative_intensity": 0, "raman_active": false, "kinetic_energy": "Rb 93%"}, {"frequency_cm-1": 64, "symmetry": "Eg", "relative_intensity": null, "raman_active": true, "kinetic_energy": "Rb 71%, S 28%"}, {"frequency_cm-1": 70, "symmetry": "A1g", "relative_intensity": null, "raman_active": true, "kinetic_energy": "Rb 100%"}, {"frequency_cm-1": 71, "symmetry": "Eg", "relative_intensity": null, "raman_active": true, "kinetic_energy": "Rb 64%, S 31%"}, {"frequency_cm-1": 71, "symmetry": "Eu (⊥ c)", "relative_intensity": 1, "raman_active": false, "kinetic_energy": "Rb 84%"}, {"frequency_cm-1": 84, "symmetry": "A1u", "relative_intensity": null, "raman_active": false, "kinetic_energy": "Rb 100%"}, {"frequency_cm-1": 100, "symmetry": "A2g", "relative_intensity": null, "raman_active": false, "kinetic_energy": "Rb 70%, S 26%"}, {"frequency_cm-1": 100, "symmetry": "A2u (∥ c)", "relative_intensity": 0, "raman_active": false, "kinetic_energy": "Rb 65%, S 30%"}, {"frequency_cm-1": 107, "symmetry": "A2u (∥ c)", "relative_intensity": 0, "raman_active": false, "kinetic_energy": "S 85%", "motion": "turns B₃S₆ groups"}, {"frequency_cm-1": 116, "symmetry": "A2g", "relative_intensity": null, "raman_active": false, "kinetic_energy": "S 80%", "motion": "turns B₃S₆ groups"}, {"frequency_cm-1": 116, "symmetry": "Eu (⊥ c)", "relative_intensity": 6, "raman_active": false, "kinetic_energy": "S 49%, Rb 45%"}, {"frequency_cm-1": 116, "symmetry": "Eg", "relative_intensity": null, "raman_active": true, "kinetic_energy": "Rb 56%, S 38%"}, {"frequency_cm-1": 125, "symmetry": "Eg", "relative_intensity": null, "raman_active": true, "kinetic_energy": "S 79%, Rb 18%"}, {"frequency_cm-1": 125, "symmetry": "Eu (⊥ c)", "relative_intensity": 0, "raman_active": false, "kinetic_energy": "S 80%, Rb 16%"}, {"frequency_cm-1": 126, "symmetry": "A2g", "relative_intensity": null, "raman_active": false, "kinetic_energy": "S 85%", "motion": "bends B₃S₆ groups"}, {"frequency_cm-1": 132, "symmetry": "A2u (∥ c)", "relative_intensity": 3, "raman_active": false, "kinetic_energy": "S 82%, Rb 17%", "motion": "bends B₃S₆ groups"}, {"frequency_cm-1": 196, "symmetry": "Eu (⊥ c)", "relative_intensity": 1, "raman_active": false, "kinetic_energy": "S 96%", "motion": "bends B₃S₆ groups"}, {"frequency_cm-1": 199, "symmetry": "Eg", "relative_intensity": null, "raman_active": true, "kinetic_energy": "S 97%", "motion": "bends B₃S₆ groups"}, {"frequency_cm-1": 245, "symmetry": "Eg", "relative_intensity": null, "raman_active": true, "kinetic_energy": "S 85%", "motion": "bends B₃S₆ groups"}, {"frequency_cm-1": 245, "symmetry": "Eu (⊥ c)", "relative_intensity": 0, "raman_active": false, "kinetic_energy": "S 85%", "motion": "bends B₃S₆ groups"}, {"frequency_cm-1": 279, "symmetry": "A2g", "relative_intensity": null, "raman_active": false, "kinetic_energy": "S 84%, B 16%", "motion": "bends B₃S₆ groups"}, {"frequency_cm-1": 280, "symmetry": "A2u (∥ c)", "relative_intensity": 0, "raman_active": false, "kinetic_energy": "S 84%, B 16%", "motion": "bends B₃S₆ groups"}, {"frequency_cm-1": 313, "symmetry": "A1u", "relative_intensity": null, "raman_active": false, "kinetic_energy": "S 86%", "motion": "bends B₃S₆ groups"}, {"frequency_cm-1": 313, "symmetry": "A1g", "relative_intensity": null, "raman_active": true, "kinetic_energy": "S 86%", "motion": "bends B₃S₆ groups"}, {"frequency_cm-1": 391, "symmetry": "A2u (∥ c)", "relative_intensity": 0, "raman_active": false, "kinetic_energy": "B 84%, S 16%", "motion": "bends B₃S₆ groups"}, {"frequency_cm-1": 396, "symmetry": "A2g", "relative_intensity": null, "raman_active": false, "kinetic_energy": "B 83%, S 17%", "motion": "bends B₃S₆ groups"}, {"frequency_cm-1": 428, "symmetry": "Eg", "relative_intensity": null, "raman_active": true, "kinetic_energy": "B 93%", "motion": "bends B₃S₆ groups"}, {"frequency_cm-1": 430, "symmetry": "Eu (⊥ c)", "relative_intensity": 0, "raman_active": false, "kinetic_energy": "B 93%", "motion": "bends B₃S₆ groups"}, {"frequency_cm-1": 431, "symmetry": "A1u", "relative_intensity": null, "raman_active": false, "kinetic_energy": "S 100%", "motion": "stretches B–S symmetrically"}, {"frequency_cm-1": 431, "symmetry": "A1g", "relative_intensity": null, "raman_active": true, "kinetic_energy": "S 100%", "motion": "stretches B–S symmetrically"}, {"frequency_cm-1": 479, "symmetry": "Eg", "relative_intensity": null, "raman_active": true, "kinetic_energy": "S 99%", "motion": "stretches B–S"}, {"frequency_cm-1": 479, "symmetry": "Eu (⊥ c)", "relative_intensity": 0, "raman_active": false, "kinetic_energy": "S 99%", "motion": "stretches B–S"}, {"frequency_cm-1": 784, "symmetry": "A2u (∥ c)", "relative_intensity": 0, "raman_active": false, "kinetic_energy": "B 76%, S 24%", "motion": "stretches B–S antisymmetrically"}, {"frequency_cm-1": 785, "symmetry": "A2g", "relative_intensity": null, "raman_active": false, "kinetic_energy": "B 76%, S 24%", "motion": "stretches B–S antisymmetrically"}, {"frequency_cm-1": 880, "symmetry": "Eu (⊥ c)", "relative_intensity": 100, "raman_active": false, "kinetic_energy": "B 82%, S 18%", "motion": "stretches B–S"}, {"frequency_cm-1": 885, "symmetry": "Eg", "relative_intensity": null, "raman_active": true, "kinetic_energy": "B 83%, S 17%", "motion": "stretches B–S"}, {"frequency_cm-1": 894, "symmetry": "Eg", "relative_intensity": null, "raman_active": true, "kinetic_energy": "B 85%", "motion": "stretches B–S"}, {"frequency_cm-1": 901, "symmetry": "Eu (⊥ c)", "relative_intensity": 14, "raman_active": false, "kinetic_energy": "B 86%", "motion": "stretches B–S"}, {"frequency_cm-1": 941, "symmetry": "A1g", "relative_intensity": null, "raman_active": true, "kinetic_energy": "B 86%", "motion": "stretches B–S"}, {"frequency_cm-1": 947, "symmetry": "A1u", "relative_intensity": null, "raman_active": false, "kinetic_energy": "B 86%", "motion": "stretches B–S"}]}, "ground_state": {"method": "r²SCAN+rVV10", "program": "dft", "energy_above_hull_meV_per_atom": 0, "magnetic_order": "none"}, "notes_on_the_results": {"notes": ["The Born charges, as means over directions and each element's atoms, are 1.24 for Rb, 1.43 for B and −1.34 for S. A line's dipole needn't follow from the mean Born charges, since their principal values run from 0.03 to 2.61 for B and from −2.82 to −0.27 for S.", "The lowest vibration at Γ, at 21 cm⁻¹, is too near zero to tell whether the crystal would distort."]}, "run_times": {"this_property": ["r²SCAN+rVV10 finite-difference Γ-point phonons with their ground state (24 atoms, 3×3×3 k-mesh): 88 s on 16 vCPUs (AMD EPYC).", "r²SCAN DFPT permittivity and Born charges with their ground state (24 atoms, 3×3×3 k-mesh, further k-points of its own for the field's response): 43 s on 16 vCPUs (Intel Xeon).", "Together these used 35 vCPU-minutes."]}}